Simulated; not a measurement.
{"formula": "Bi2CoMnO6", "space_group": "C2/c", "property": "lattice thermal conductivity", "of": {"temperature_K": 600}, "method": {"name": "the phonons' Boltzmann equation with three-phonon, four-phonon and isotope scattering but none by spins, and wave-like tunnelling between branches, on forces from r²SCAN+U", "program": "The DFT code, phono3py 4.13 and FourPhonon 1.3, with our own scripts for the force constants", "known_error": "In our tests near 300 K, some in PBEsol, crystals that were too anharmonic for this method or had imaginary modes came out at 0.3 to 4 times the measured value."}, "notes": ["Those differ slightly, which adds to the error of any difference between the runs, and can by itself fail a check.", "The crystal is taken as perfectly ordered, and any mixing of its elements on one kind of site, as in a solid solution, would usually lower the conductivity, and greatly if their masses differ widely.", "The forces are those of the ferromagnetic state that was calculated, at 0 K. Heat that the spins carry is left out, and so is their scattering of phonons. That scattering would lower the lattice's part, above all where the spins are disordered. In our test at 300 K, MnF₂, MnO and MnTe, and NiO and Fe₂O₃ with a U, came out at 0.7 to 1.4 times their measured conductivities, but Cr₂O₃ at 3.4 times.", "Wavevectors q are in the reciprocal axes of the conventional cell.", "The vibrations are calculated without spin–orbit coupling, which can shift them with such heavy atoms.", "The remaining notes are on the crystal's structure and ground state.", "In our tests on oxides, the gap in r²SCAN with a U missed measured ones by 0.5 eV on average, and was about as often too wide as too narrow.", "r²SCAN+U can choose the wrong magnetic order, or give one to a crystal that really has none."], "caution": "Some of these results are doubtful; see the notes after them.", "structure": {"cell": {"a": 9.548, "b": 5.445, "c": 9.645, "beta": 107.98}, "sites": [["Bi", "8f", 0.1328, 0.2183, 0.6251], ["Co", "4e", 0, 0.2428, 0.25], ["Mn", "4c", 0.25, 0.25, 0], ["O", "8f", 0.0921, 0.1922, 0.0808], ["O", "8f", 0.1522, 0.0412, 0.8413], ["O", "8f", 0.1617, 0.4628, 0.3879]], "relaxed_in": "r²SCAN+U (U = 2.3 eV on Co and 1.7 eV on Mn)", "starting_structure": "a calculated one from the Materials Project"}, "values": {"conductivity_W_per_m_K": null}, "ground_state": {"method": "r²SCAN+U", "program": "dft", "energy_above_hull_meV_per_atom": 22, "magnetic_order": "ferromagnetic"}, "notes_on_the_results": {"notes": ["The conductivity isn't settled, since at 600 K the calculated widths of its phonons are on average 8.0% of their frequencies, and we trust this perturbation theory only up to 8%. The fitted force constants give no imaginary phonon.", "The solution itself came to 1.51 W/(m K), as a mean over directions. That and the figures below may be far off, and count as no values. In our tests, crystals that were too anharmonic mostly came out at 0.4 to 0.9 times their measured conductivities, but CuI at 4 times. The force constants were fitted to the forces in 70 randomly displaced supercells, with Born charges found by perturbation theory with PBEsol+U, on the crystal as relaxed in that, with a U of 3.32 eV on Co and 3.9 eV on Mn.", "By direction, the solution came to 1.52 W/(m K) along a, 1.40 along b and 1.58 along c.", "The heat capacity is 3.28 MJ/(m³ K). In displacements as large as classical thermal motion's, the cubic forces are 22% of the harmonic ones. The strongest bonds set that figure, which says little of a loosely held atom. Over all the modes, most of which carry little heat, the phonons' widths are on average 8.0% of their frequencies. Four-phonon collisions make 20% of the scattering of those that carry the heat.", "Half of the heat is carried by phonons below 44 cm⁻¹, and nine tenths below 246, in a spectrum that reaches 618. Half is carried by free paths of over 7.9 nm, in modes that hold 0.51% of the heat capacity. Half is carried by phonons that are faster than 2.2 km/s, and half by those that live longer than 3.4 ps. These medians follow whichever modes still carry the heat, so more scattering can raise them.", "By frequency, in steps of 50 cm⁻¹ from zero, the shares of the heat are 56, 17, 8, 6, 3, 2, 1, 1 and 1%, with 4% above 450. By branch, counted from the lowest at each wavevector, the first 6 carry 22, 24, 18, 2, 2 and 1%, and the other 54 together 31%.", "These are the 8 modes with the largest shares of the heat on this mesh of 350 wavevectors, each with its number of equivalent wavevectors, its frequency, speed and lifetime, and their joint share: branch 3 at q = (0, 0, 1/5), ×2, 39 cm⁻¹, 5.1 km/s, 9.8 ps, 4.8%; branch 3 at q = (1/5, 0, 0), ×2, 36 cm⁻¹, 4.5 km/s, 10 ps, 3.9%; branch 1 at q = (1/5, 0, −1/5), ×2, 24 cm⁻¹, 2.7 km/s, 25 ps, 3.6%; branch 3 at q = (1/5, 0, −1/5), ×2, 40 cm⁻¹, 4.4 km/s, 6.6 ps, 2.5%; branch 2 at q = (0, 1/7, 0), ×2, 24 cm⁻¹, 2.6 km/s, 14 ps, 2.5%; branch 2 at q = (1/5, 0, −1/5), ×2, 25 cm⁻¹, 2.7 km/s, 17 ps, 2.4%; branch 2 at q = (1/5, 0, 0), ×2, 18 cm⁻¹, 2.5 km/s, 20 ps, 2.4%; branch 1 at q = (1/5, 0, 0), ×2, 17 cm⁻¹, 2.3 km/s, 20 ps, 2.0%. The modes nearest Γ also stand for the longer waves that the mesh misses, so their shares, and those of the lowest frequencies, depend on the mesh. The four-phonon rates are sampled at random, so the lifetime and share of a mode that is scattered mostly that way can be far off.", "It would be 15% higher without four-phonon scattering, the same with one isotope of each element, and the same by relaxation times, which treat every collision as resisting the flow. Tunnelling between modes gives 44% of it, or 0.67 W/(m K), which is left out of the shares of the heat above. Our own correction for the longest sound waves, which phono3py's mesh samples poorly, gives 9% of the conductivity. In grains of 100 nm, whose walls scatter every phonon, it is 1.38 W/(m K), or 91% as much. Of the heat in those grains, tunnelling aside, half is carried below 51 cm⁻¹ and nine tenths below 284, and the lowest three branches carry 58%. With the bulk crystal's tunnelling, the conductivity within such a grain is 1.36 W/(m K) along a, 1.33 along b and 1.43 along c. Tunnelling isn't calculated again for the mean values without four-phonon scattering, with one isotope of each element and in grains, but is held at 0.67 W/(m K).", "By the fitted force constants, the lowest optical mode at Γ is 64 cm⁻¹, with 85% of its kinetic energy on Bi; and the lowest mode of the waves that double the cell, at q = (0, 0, 1/2), is 44 cm⁻¹, moving the atoms mostly along a, with 77% of its kinetic energy on Bi and 11% on O.", "At 600 K its phonons are strongly damped. Heat then also shifts their frequencies, which is left out, and can change the value by a third or more.", "A separate calculation of its harmonic spectrum, by frozen waves, found no imaginary mode at its own wavevectors.", "The remaining notes are on the crystal's structure and ground state.", "The crystal's relaxation began in space group C2 with 20 atoms in the primitive cell, and ended within 0.03 Å of the higher symmetry of space group C2/c."]}, "run_times": {"this_property": ["Drawing of randomly displaced supercells: 3 s on 4 vCPUs (AMD EPYC).", "r²SCAN+U single point, 73 runs (spin-polarised): from 44 s (60 atoms, 2×2×2 k-mesh) to 16 min (100 atoms, 18 k-points) on 16 vCPUs (AMD EPYC), summing to 5.0 h.", "r²SCAN+U single point, with its SCF unconverged (100 atoms, 6 k-points, spin-polarised): 19 min on 16 vCPUs (AMD EPYC).", "r²SCAN+U single point (100 atoms, 6 k-points, spin-polarised): 40 min on 32 vCPUs (AMD EPYC).", "PBEsol+U single point, 5 runs (20 atoms, spin-polarised): from 7 s (24 k-points, light settings) to 4.1 min (192 k-points) on 4 vCPUs, summing to 5.2 min.", "PBEsol+U search for the lowest filling of the orbitals, 2 runs (20 atoms, 15 k-points, spin-polarised, light settings): 12 s to 1.8 min each on 4 vCPUs (Intel Xeon).", "PBEsol+U relaxation (20 atoms, 81 k-points, spin-polarised, 7 steps): 48 s on 4 vCPUs (AMD EPYC 9R45).", "PBEsol+U single point with band energies (20 atoms, 192 k-points, bands at 162 k-points, spin-polarised): 4 s on one H100 GPU.", "PBEsol+U single point with band energies, 2 runs (20 atoms, 192 k-points, spin-polarised): 25 s (bands at 15 k-points) and 56 s (bands at 43 k-points) on 4 vCPUs.", "PBEsol+U DFPT permittivity and Born charges with their ground state (20 atoms, 96 k-points, 640-point k-mesh for the field's response in a reduced basis, spin-polarised): 10 min on one H100 GPU.", "phono3py and FourPhonon, phonon Boltzmann transport with three-phonon scattering and randomly sampled four-phonon processes, after a fit of force constants to given forces (20 atoms, 350 three-phonon q-points): 7.0 min on 16 vCPUs (AMD EPYC).", "Together these used 109 vCPU-hours and 11 min of an H100."]}}